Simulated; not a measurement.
{"formula": "InCr5Se8", "space_group": "C2/m", "property": "effective masses", "method": {"name": "r²SCAN without spin–orbit coupling or phonons, as the bare bands' conductivity masses, averaged over each edge's carriers at 300 K", "program": "The DFT code and BoltzTraP2 26.3.1", "known_error": "We have no test on magnets, whose masses depend strongly on the functional."}, "notes": ["A carrier's mass is the harmonic mean over directions.", "The distance to the next band is the least at one k-point, among the states within 0.1 eV of the edge.", "A density-of-states mass is that of one band with both spins which would hold as many carriers.", "Spin–orbit coupling on its heavy atoms can change the masses markedly.", "The moments are held in their order, which a real crystal may have lost at 300 K. Another order, even of nearly the same energy, can halve or double a heavy mass.", "Coordinates of k are in the reciprocal axes of the conventional cell.", "The remaining notes are on the crystal's structure and ground state.", "r²SCAN can choose the wrong magnetic order, or give one to a crystal that really has none."], "caution": "Some of these results are doubtful; see the notes after them.", "structure": {"cell": {"a": 18.967, "b": 3.658, "c": 9.061, "beta": 105.39}, "sites": [["In", "2a", 0, 0, 0], ["Cr", "2d", 0, 0.5, 0.5], ["Cr", "4i", 0.1575, 0, 0.4731], ["Cr", "4i", 0.2044, 0, 0.8342], ["Se", "4i", 0.0762, 0, 0.6513], ["Se", "4i", 0.2622, 0, 0.3446], ["Se", "4i", 0.33, 0, 0.0104], ["Se", "4i", 0.4172, 0, 0.6797]], "relaxed_in": "r²SCAN", "starting_structure": "a calculated one from the Materials Project"}, "values": {"electron_mass_mₑ": 1.2, "electron_masses_by_direction_mₑ": {"along b": 0.83, "at 8° from [101]": 0.94, "at 20° from c": 3.5}, "electron_density_of_states_mass_mₑ": 1.4, "effective_density_of_conduction_states_at_300_K_per_cm3": 4.3e+19, "conduction_bottom_at": "near k = (0.94, 0.46, −0.47)", "distance_to_the_next_conduction_band_of_its_spin_eV": 0.05, "distance_to_the_conduction_bottom_of_the_other_spin_eV": 0.56, "hole_mass_mₑ": 1.4, "hole_masses_by_direction_mₑ": {"at 16° from [10−1]": 0.65, "along b": 2.2, "at 24° from [101]": 5.3}, "hole_density_of_states_mass_mₑ": 1.6, "effective_density_of_valence_states_at_300_K_per_cm3": 5.2e+19, "valence_top_at": "zone-boundary point k = (1, 0, −0.5)", "distance_to_the_next_valence_band_of_its_spin_eV": 0.12, "distance_to_the_valence_top_of_the_other_spin_eV": 0.31}, "ground_state": {"method": "r²SCAN", "program": "dft", "energy_above_hull_meV_per_atom": 16, "magnetic_order": "ferromagnetic"}, "notes_on_the_results": {"notes": ["HSE06 puts the valence top at zone-boundary point k = (0, 0, 0.5), so the holes' masses may differ from these.", "The gap of these bands, 0.38 eV, is well under HSE06's, 0.86, but HSE06 can overstate the gaps of such compounds, so either may be the nearer.", "The real crystal may be a metal, without these band edges.", "The remaining notes are on the crystal's structure and ground state.", "The gap depends on the magnetic order: on the k-points of the final runs in r²SCAN, an order with opposed spins at +3.7 meV per Cr has a gap about 0.4 eV wider than the given order's.", "Without a U, the gap in r²SCAN of a compound with moments on an open d shell can be several times too narrow."]}, "run_times": {"this_property": ["r²SCAN single point with band energies, 7 runs (14 atoms, 150 k-points, spin-polarised): from 21 s (bands at 36 k-points) to 93 s (bands at 262 k-points) on 16 vCPUs (AMD EPYC), summing to 6.7 min.", "BoltzTraP2, band interpolation and Boltzmann transport (14 atoms, 9 bands, 602 irreducible k-points): 25 s on 4 vCPUs (AMD EPYC).", "Together these used 1.8 vCPU-hours."]}}